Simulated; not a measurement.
{"formula": "MgTiCo2", "space_group": "P4/mmm", "property": "altermagnetism and spin splitting", "method": {"name": "r²SCAN", "program": "dft", "known_error": "Its classing of a given order agreed with a second analysis for all 137 antiferromagnets in our tests, so it is as sure as the calculated order and structure."}, "notes": ["The remaining notes are on the crystal's structure and ground state.", "r²SCAN puts the magnetic metals Cr, Fe and Co too low in energy beside many of their compounds, so one that has been made can seem unstable, most of all where that element is among its competing phases.", "r²SCAN can give a metal moments that are too large, or that the real one lacks, and can choose the wrong order."], "caution": "The crystal's structure or ground state is in some doubt; see the notes after the results.", "values": {"is_altermagnet": false, "largest_spin_moment_within_a_sphere_μB": 1.03, "best_other_order_less_best_altermagnet_meV_per_magnetic_atom": -25}, "structure": {"cell": {"a": 4.187, "c": 3.001}, "sites": [["Mg", "1a", 0, 0, 0], ["Ti", "1c", 0.5, 0.5, 0], ["Co", "2e", 0, 0.5, 0.5]], "relaxed_in": "r²SCAN", "starting_structure": "a calculated one from the Alexandria database"}, "ground_state": {"method": "r²SCAN", "program": "dft", "energy_above_hull_meV_per_atom": 122, "magnetic_order": "antiferromagnetic"}, "notes_on_the_results": {"notes": ["In the calculated order, spins are opposed in half of the Co–Co pairs at 2.96 Å and in none at 3.00 Å. The real crystal's pattern can be another.", "It isn't an altermagnet, since a translation takes one spin's atoms to the other's, which makes the two spins' bands the same at every k-point. Of the orders that were searched, the best altermagnet lies 25 meV per Co higher. That compares the best order of each sort on the structure and k-points of the search's rougher runs, and so leaves out what each gains by relaxing.", "The remaining notes are on the crystal's structure and ground state.", "Another structure of this formula, one from Alexandria in space group P4/mmm too but with its atoms arranged differently, lies 88 meV per atom below the crystal.", "In its magnetic order, a distortion strains the crystal by up to 1.0%, which is averaged out in the structure that is given."]}}